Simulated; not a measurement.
{"material": "amorphous NbYO₄ on GaN", "family": "amorphous insulators on GaN and silicon carbide", "design": {"channel": "GaN", "host": "Y", "guest": "Nb", "share": 0.5, "nitrogen": 0}, "what": "one periodic stack of amorphous NbYO₄ and GaN(0001), with two interfaces", "formula": "Ga120Nb17Y17H18N120O77", "method": "Quenched from the melt with the learned potential PET-MAD, and partly relaxed in r²SCAN with the channel's inner planes held. The barriers use this stack's line-up, HSE06 edges for the channel, and dielectric-dependent PBE0 edges for the vibrating glass. The channel is two mirrored halves, whose backs are capped with hydrogen and face each other across a gap.", "check_against_measurements": {"summary": "Barriers for holes were compared with 18 photoemission values from three groups, mostly of simple oxides on GaN. A change of insulator within one group's values was 0.63 eV off, against 1.03 eV for predicting no change, but among the metal oxides alone it was hardly better than predicting no change. Barriers for electrons failed the same check (1.6 eV off, no better than no change), and oxynitrides, the interface's own dipole and the other properties are unchecked.", "properties": {"barrier for holes": {"bar": "missed, with an error in a change of 0.63 eV, where 0.5 was allowed and predicting no change gives 1.03", "least_change_taken_as_resolved": "0.65 eV"}}, "failed": {"barrier for electrons": "an error in a change of 1.63 eV, against a bar of 0.50 and 1.60 for predicting no change"}}, "known_limit": "Against 12 measured cases on GaN and SiC, ten of this method's conduction edges were within about 0.8 eV, as often high as low. MgO's was about 3 eV too low, and that of an oxide of Al and Ti 1.5 eV too high. So a change in the barrier for electrons between insulators was no better than predicting none.", "caveats": ["By our own rule, a cell is partly crystallised if its cations' strongest Bragg peak is over half a perfect crystal's. Glassy ones have 0.15 to 0.4 of it, and some lie between.", "The hybrid's gaps of these glasses can miss those of real films by about 2 eV either way. Silica's is 9.9 eV against a measured 8.9 (Afanas'ev and Stesmans, 2000), and MgO's barriers on GaN are 2.3 eV for holes and 0.1 for electrons, against a measured 1.2 and 2.8 (Supardan and colleagues, 2019)."], "quench_ps": 13.8, "partly_crystallised": false, "strongest_bragg_peak_of_the_cations": 0.288, "barriers_ev": {"electrons": 1.53, "holes": 0.766}, "r2scan_gap_at_one_k_point_ev": 2.423, "largest_force_left_ev_angstrom": 0.149, "structure_from_learned_potential": {"lattice_angstrom": [[9.567, 5.524, 0.0], [-9.567, 5.524, 0.0], [0.0, 0.0, 45.716]], "sites_fractional": [["Ga", 0.0024, 0.5042, 0.6156], ["Ga", 0.1675, 0.8354, 0.6138], ["Ga", 0.9955, 0.9957, 0.6156], ["Ga", 0.1665, 0.3347, 0.6068], ["Ga", 0.3318, 0.6719, 0.6123], ["Ga", 0.3362, 0.1667, 0.6156], ["Ga", 0.4981, 0.4986, 0.6142], ["Ga", 0.6643, 0.8302, 0.6147], ["Ga", 0.5003, 0.9997, 0.6122], ["Ga", 0.666, 0.3341, 0.6146], ["Ga", 0.8348, 0.6656, 0.613], ["Ga", 0.8319, 0.1646, 0.6152], ["N", 0.1638, 0.6677, 0.5993], ["N", 0.3326, 0.0013, 0.5993], ["N", 0.1658, 0.1652, 0.6017], ["N", 0.3325, 0.5032, 0.5991], ["N", 0.5007, 0.8333, 0.5989], ["N", 0.4983, 0.3325, 0.5999], ["N", 0.6662, 0.6642, 0.6001], ["N", 0.8323, 0.9986, 0.6004], ["N", 0.6679, 0.1679, 0.6], ["N", 0.8353, 0.4986, 0.5999], ["N", 0.0013, 0.8355, 0.5994], ["N", 0.999, 0.3351, 0.6003], ["Ga", 0.1656, 0.6668, 0.5569], ["Ga", 0.333, 1.0, 0.557], ["Ga", 0.1666, 0.1641, 0.557], ["Ga", 0.3351, 0.502, 0.556], ["Ga", 0.5008, 0.8338, 0.5566], ["Ga", 0.5, 0.333, 0.5574], ["Ga", 0.667, 0.6667, 0.5573], ["Ga", 0.8331, 0.9996, 0.5576], ["Ga", 0.6669, 0.1672, 0.5573], ["Ga", 0.8336, 0.4997, 0.5573], ["Ga", 0.0004, 0.8336, 0.5571], ["Ga", 0.9978, 0.3337, 0.5567], ["N", 0.0, 0.5, 0.5429], ["N", 0.1667, 0.8333, 0.5429], ["N", 0.0, 0.0, 0.5429], ["N", 0.1667, 0.3333, 0.5429], ["N", 0.3333, 0.6667, 0.5429], ["N", 0.3333, 0.1667, 0.5429], ["N", 0.5, 0.5, 0.5429], ["N", 0.6667, 0.8333, 0.5429], ["N", 0.5, 0.0, 0.5429], ["N", 0.6667, 0.3333, 0.5429], ["N", 0.8333, 0.6667, 0.5429], ["N", 0.8333, 0.1667, 0.5429], ["Ga", 0.0, 0.5, 0.5001], ["Ga", 0.1667, 0.8333, 0.5001], ["Ga", 0.0, 0.0, 0.5001], ["Ga", 0.1667, 0.3333, 0.5001], ["Ga", 0.3333, 0.6667, 0.5001], ["Ga", 0.3333, 0.1667, 0.5001], ["Ga", 0.5, 0.5, 0.5001], ["Ga", 0.6667, 0.8333, 0.5001], ["Ga", 0.5, 0.0, 0.5001], ["Ga", 0.6667, 0.3333, 0.5001], ["Ga", 0.8333, 0.6667, 0.5001], ["Ga", 0.8333, 0.1667, 0.5001], ["N", 0.1667, 0.6667, 0.4861], ["N", 0.3333, 1.0, 0.4861], ["N", 0.1667, 0.1667, 0.4861], ["N", 0.3333, 0.5, 0.4861], ["N", 0.5, 0.8333, 0.4861], ["N", 0.5, 0.3333, 0.4861], ["N", 0.6667, 0.6667, 0.4861], ["N", 0.8333, 1.0, 0.4861], ["N", 0.6667, 0.1667, 0.4861], ["N", 0.8333, 0.5, 0.4861], ["N", 0.0, 0.8333, 0.4861], ["N", 1.0, 0.3333, 0.4861], ["Ga", 0.1667, 0.6667, 0.4433], ["Ga", 0.3333, 1.0, 0.4433], ["Ga", 0.1667, 0.1667, 0.4433], ["Ga", 0.3333, 0.5, 0.4433], ["Ga", 0.5, 0.8333, 0.4433], ["Ga", 0.5, 0.3333, 0.4433], ["Ga", 0.6667, 0.6667, 0.4433], ["Ga", 0.8333, 1.0, 0.4433], ["Ga", 0.6667, 0.1667, 0.4433], ["Ga", 0.8333, 0.5, 0.4433], ["Ga", 0.0, 0.8333, 0.4433], ["Ga", 1.0, 0.3333, 0.4433], ["N", 0.0, 0.5, 0.4293], ["N", 0.1667, 0.8333, 0.4293], ["N", 0.0, 0.0, 0.4293], ["N", 0.1667, 0.3333, 0.4293], ["N", 0.3333, 0.6667, 0.4293], ["N", 0.3333, 0.1667, 0.4293], ["N", 0.5, 0.5, 0.4293], ["N", 0.6667, 0.8333, 0.4293], ["N", 0.5, 0.0, 0.4293], ["N", 0.6667, 0.3333, 0.4293], ["N", 0.8333, 0.6667, 0.4293], ["N", 0.8333, 0.1667, 0.4293], ["Ga", 0.0, 0.5, 0.3865], ["Ga", 0.1667, 0.8333, 0.3865], ["Ga", 0.0, 0.0, 0.3865], ["Ga", 0.1667, 0.3333, 0.3865], ["Ga", 0.3333, 0.6667, 0.3865], ["Ga", 0.3333, 0.1667, 0.3865], ["Ga", 0.5, 0.5, 0.3865], ["Ga", 0.6667, 0.8333, 0.3865], ["Ga", 0.5, 0.0, 0.3865], ["Ga", 0.6667, 0.3333, 0.3865], ["Ga", 0.8333, 0.6667, 0.3865], ["Ga", 0.8333, 0.1667, 0.3865], ["N", 0.1667, 0.6667, 0.3725], ["N", 0.3333, 1.0, 0.3725], ["N", 0.1667, 0.1667, 0.3725], ["N", 0.3333, 0.5, 0.3725], ["N", 0.5, 0.8333, 0.3725], ["N", 0.5, 0.3333, 0.3725], ["N", 0.6667, 0.6667, 0.3725], ["N", 0.8333, 1.0, 0.3725], ["N", 0.6667, 0.1667, 0.3725], ["N", 0.8333, 0.5, 0.3725], ["N", 0.0, 0.8333, 0.3725], ["N", 1.0, 0.3333, 0.3725], ["H", 0.3333, 1.0, 0.3502], ["H", 0.1667, 0.1667, 0.3502], ["H", 0.3333, 0.5, 0.3502], ["H", 0.5, 0.8333, 0.3502], ["H", 0.6667, 0.6667, 0.3502], ["H", 0.6667, 0.1667, 0.3502], ["H", 0.8333, 0.5, 0.3502], ["H", 0.0, 0.8333, 0.3502], ["H", 1.0, 0.3333, 0.3502], ["Ga", 0.0006, 0.5042, 0.0006], ["Ga", 0.165, 0.8406, 0.9981], ["Ga", 0.0048, 0.0023, 0.9987], ["Ga", 0.1673, 0.3349, 0.9996], ["Ga", 0.3359, 0.6735, 0.9997], ["Ga", 0.3413, 0.178, 0.9978], ["Ga", 0.5043, 0.5051, 0.001], ["Ga", 0.6695, 0.84, 0.0008], ["Ga", 0.4992, 0.0053, 0.0011], ["Ga", 0.6737, 0.3415, 0.0012], ["Ga", 0.8367, 0.6715, 0.0024], ["Ga", 0.8309, 0.1645, 0.0023], ["N", 0.1685, 0.6729, 0.0129], ["N", 0.3339, 0.0076, 0.0128], ["N", 0.1715, 0.171, 0.0128], ["N", 0.334, 0.5031, 0.013], ["N", 0.5025, 0.8398, 0.0145], ["N", 0.5056, 0.3403, 0.0144], ["N", 0.6685, 0.6731, 0.0142], ["N", 0.8382, 0.0014, 0.0142], ["N", 0.6667, 0.1709, 0.0145], ["N", 0.8371, 0.5043, 0.0158], ["N", 0.0026, 0.8387, 0.0149], ["N", 0.0004, 0.3347, 0.0134], ["Ga", 0.167, 0.6681, 0.0562], ["Ga", 0.3329, 0.0011, 0.0561], ["Ga", 0.1676, 0.1669, 0.056], ["Ga", 0.3332, 0.5003, 0.0564], ["Ga", 0.5003, 0.8341, 0.057], ["Ga", 0.5004, 0.3337, 0.0569], ["Ga", 0.667, 0.6676, 0.0571], ["Ga", 0.8346, 0.9995, 0.057], ["Ga", 0.6663, 0.1672, 0.0572], ["Ga", 0.8338, 0.5002, 0.0576], ["Ga", 0.0012, 0.8346, 0.0569], ["Ga", 0.0005, 0.3338, 0.0567], ["N", 0.0, 0.5, 0.0708], ["N", 0.1667, 0.8333, 0.0708], ["N", 0.0, 0.0, 0.0708], ["N", 0.1667, 0.3333, 0.0708], ["N", 0.3333, 0.6667, 0.0708], ["N", 0.3333, 0.1667, 0.0708], ["N", 0.5, 0.5, 0.0708], ["N", 0.6667, 0.8333, 0.0708], ["N", 0.5, 0.0, 0.0708], ["N", 0.6667, 0.3333, 0.0708], ["N", 0.8333, 0.6667, 0.0708], ["N", 0.8333, 0.1667, 0.0708], ["Ga", 0.0, 0.5, 0.1136], ["Ga", 0.1667, 0.8333, 0.1136], ["Ga", 0.0, 0.0, 0.1136], ["Ga", 0.1667, 0.3333, 0.1136], ["Ga", 0.3333, 0.6667, 0.1136], ["Ga", 0.3333, 0.1667, 0.1136], ["Ga", 0.5, 0.5, 0.1136], ["Ga", 0.6667, 0.8333, 0.1136], ["Ga", 0.5, 0.0, 0.1136], ["Ga", 0.6667, 0.3333, 0.1136], ["Ga", 0.8333, 0.6667, 0.1136], ["Ga", 0.8333, 0.1667, 0.1136], ["N", 0.1667, 0.6667, 0.1276], ["N", 0.3333, 1.0, 0.1276], ["N", 0.1667, 0.1667, 0.1276], ["N", 0.3333, 0.5, 0.1276], ["N", 0.5, 0.8333, 0.1276], ["N", 0.5, 0.3333, 0.1276], ["N", 0.6667, 0.6667, 0.1276], ["N", 0.8333, 1.0, 0.1276], ["N", 0.6667, 0.1667, 0.1276], ["N", 0.8333, 0.5, 0.1276], ["N", 0.0, 0.8333, 0.1276], ["N", 1.0, 0.3333, 0.1276], ["Ga", 0.1667, 0.6667, 0.1704], ["Ga", 0.3333, 1.0, 0.1704], ["Ga", 0.1667, 0.1667, 0.1704], ["Ga", 0.3333, 0.5, 0.1704], ["Ga", 0.5, 0.8333, 0.1704], ["Ga", 0.5, 0.3333, 0.1704], ["Ga", 0.6667, 0.6667, 0.1704], ["Ga", 0.8333, 1.0, 0.1704], ["Ga", 0.6667, 0.1667, 0.1704], ["Ga", 0.8333, 0.5, 0.1704], ["Ga", 0.0, 0.8333, 0.1704], ["Ga", 1.0, 0.3333, 0.1704], ["N", 0.0, 0.5, 0.1844], ["N", 0.1667, 0.8333, 0.1844], ["N", 0.0, 0.0, 0.1844], ["N", 0.1667, 0.3333, 0.1844], ["N", 0.3333, 0.6667, 0.1844], ["N", 0.3333, 0.1667, 0.1844], ["N", 0.5, 0.5, 0.1844], ["N", 0.6667, 0.8333, 0.1844], ["N", 0.5, 0.0, 0.1844], ["N", 0.6667, 0.3333, 0.1844], ["N", 0.8333, 0.6667, 0.1844], ["N", 0.8333, 0.1667, 0.1844], ["Ga", 0.0, 0.5, 0.2272], ["Ga", 0.1667, 0.8333, 0.2272], ["Ga", 0.0, 0.0, 0.2272], ["Ga", 0.1667, 0.3333, 0.2272], ["Ga", 0.3333, 0.6667, 0.2272], ["Ga", 0.3333, 0.1667, 0.2272], ["Ga", 0.5, 0.5, 0.2272], ["Ga", 0.6667, 0.8333, 0.2272], ["Ga", 0.5, 0.0, 0.2272], ["Ga", 0.6667, 0.3333, 0.2272], ["Ga", 0.8333, 0.6667, 0.2272], ["Ga", 0.8333, 0.1667, 0.2272], ["N", 0.1667, 0.6667, 0.2412], ["N", 0.3333, 1.0, 0.2412], ["N", 0.1667, 0.1667, 0.2412], ["N", 0.3333, 0.5, 0.2412], ["N", 0.5, 0.8333, 0.2412], ["N", 0.5, 0.3333, 0.2412], ["N", 0.6667, 0.6667, 0.2412], ["N", 0.8333, 1.0, 0.2412], ["N", 0.6667, 0.1667, 0.2412], ["N", 0.8333, 0.5, 0.2412], ["N", 0.0, 0.8333, 0.2412], ["N", 1.0, 0.3333, 0.2412], ["H", 0.3333, 1.0, 0.2636], ["H", 0.1667, 0.1667, 0.2636], ["H", 0.3333, 0.5, 0.2636], ["H", 0.5, 0.8333, 0.2636], ["H", 0.6667, 0.6667, 0.2636], ["H", 0.6667, 0.1667, 0.2636], ["H", 0.8333, 0.5, 0.2636], ["H", 0.0, 0.8333, 0.2636], ["H", 1.0, 0.3333, 0.2636], ["Y", 0.2721, 0.7957, 0.925], ["Nb", 0.636, 0.788, 0.813], ["O", 0.672, 0.3501, 0.6542], ["O", 0.4861, 0.8084, 0.8301], ["O", 0.3876, 0.2406, 0.9587], ["O", 0.51, 0.2003, 0.7968], ["O", 0.4182, 0.98, 0.7565], ["O", 0.3164, 0.6785, 0.6523], ["O", 0.8544, 0.6627, 0.9633], ["O", 0.8876, 0.2682, 0.8576], ["O", 0.166, 0.8261, 0.7962], ["Nb", 0.077, 0.936, 0.9257], ["O", 0.6525, 0.4443, 0.7643], ["Y", 0.628, 0.4114, 0.8122], ["O", 0.69, 0.3645, 0.9605], ["O", 0.0195, 0.7147, 0.9151], ["Nb", 0.0056, 0.6543, 0.8078], ["O", 0.3757, 0.7062, 0.7589], ["O", 0.9507, 0.0651, 0.7223], ["O", 0.9749, 0.4006, 0.7229], ["O", 0.5257, 0.531, 0.9597], ["O", 0.3176, 0.8478, 0.7029], ["Y", 0.2013, 0.4924, 0.7546], ["O", 0.345, 0.5352, 0.9167], ["O", 0.1744, 0.8386, 0.6548], ["O", 0.4787, 0.068, 0.8584], ["O", 0.893, 0.6742, 0.8366], ["Nb", 0.1782, 0.6616, 0.6816], ["O", 0.506, 0.1496, 0.7013], ["O", 0.4991, 0.8483, 0.9135], ["Nb", 0.3674, 0.0137, 0.6786], ["O", 0.3608, 0.6947, 0.9599], ["O", 0.6221, 0.9343, 0.7799], ["O", 0.1698, 0.1376, 0.9107], ["O", 0.9061, 0.4352, 0.9059], ["O", 0.979, 0.9686, 0.656], ["O", 0.842, 0.1697, 0.6547], ["O", 0.2402, 0.6764, 0.8867], ["O", 0.9278, 0.8764, 0.9007], ["Y", 0.4765, 0.6572, 0.6819], ["Nb", 0.2368, 0.3264, 0.9219], ["O", 0.8715, 0.6784, 0.6524], ["O", 0.7598, 0.2678, 0.7564], ["Y", 0.1456, 0.8276, 0.7481], ["O", 0.0237, 0.5105, 0.6569], ["Nb", 0.6894, 0.1983, 0.8644], ["O", 0.1571, 0.0413, 0.761], ["O", 0.6471, 0.8183, 0.6543], ["O", 0.1059, 0.2014, 0.833], ["O", 0.8464, 0.4674, 0.7968], ["Nb", 0.9816, 0.8163, 0.679], ["Y", 0.0703, 0.4837, 0.8698], ["O", 0.6871, 0.357, 0.8559], ["Y", 0.3632, 0.1559, 0.8788], ["Nb", 0.5078, 0.8743, 0.7469], ["O", 0.7113, 0.5171, 0.9131], ["Nb", 0.2742, 0.3568, 0.8271], ["O", 0.0661, 0.5819, 0.764], ["O", 0.0971, 0.3308, 0.9012], ["O", 0.5412, 0.5451, 0.7097], ["O", 0.972, 0.2449, 0.7767], ["Y", 0.5348, 0.2219, 0.7498], ["O", 0.0947, 0.582, 0.828], ["O", 0.4111, 0.3152, 0.8397], ["Nb", 0.5475, 0.343, 0.9329], ["O", 0.6292, 0.6841, 0.7811], ["Y", 0.9362, 0.2973, 0.9331], ["O", 0.7314, 0.1244, 0.9063], ["O", 0.7676, 0.1394, 0.7103], ["O", 0.4659, 0.4857, 0.6532], ["O", 0.3629, 0.2515, 0.7242], ["O", 0.2723, 0.485, 0.8535], ["O", 0.4152, 0.3546, 0.905], ["O", 0.7964, 0.1285, 0.9624], ["Nb", 0.1693, 0.1346, 0.7283], ["O", 0.2966, 0.4281, 0.7902], ["O", 0.4802, 0.9918, 0.6523], ["O", 0.8114, 0.9259, 0.8225], ["O", 0.9134, 0.6825, 0.7597], ["O", 0.5458, 0.2123, 0.9089], ["Y", 0.7081, 0.6437, 0.7406], ["O", 0.5042, 0.0168, 0.9593], ["Y", 0.5204, 0.3679, 0.6847], ["Y", 0.7944, 0.9829, 0.6844], ["O", 0.1675, 0.8634, 0.9585], ["O", 0.6108, 0.6591, 0.8442], ["O", 0.0435, 0.6979, 0.7022], ["O", 0.1492, 0.3224, 0.9583], ["O", 0.7551, 0.4492, 0.7149], ["Y", 0.781, 0.6894, 0.8761], ["O", 0.847, 0.8006, 0.7043], ["O", 0.3461, 0.1576, 0.6561], ["O", 0.6516, 0.8471, 0.959], ["O", 0.9829, 0.4887, 0.9602], ["O", 0.2448, 0.9615, 0.9046], ["Y", 0.4642, 0.9947, 0.811], ["O", 0.6097, 0.6991, 0.9036], ["O", 0.1406, 0.298, 0.7308], ["O", 0.0162, 0.9954, 0.9587], ["O", 0.5964, 0.8429, 0.7144], ["Nb", 0.9224, 0.2159, 0.7371], ["Y", 0.432, 0.6868, 0.8713], ["Nb", 0.8831, 0.5605, 0.934], ["O", 0.2518, 0.5821, 0.7056], ["Nb", 0.8587, 0.4672, 0.7525], ["O", 0.1596, 0.982, 0.703], ["Y", 0.8945, 0.15, 0.8187], ["Nb", 0.5065, 0.6653, 0.9375], ["O", 0.6813, 0.1114, 0.828], ["Y", 0.8236, 0.3336, 0.6821], ["Nb", 0.6339, 0.9991, 0.9372]]}, "structure_after_r2scan": {"lattice_angstrom": [[9.567, 5.524, 0.0], [-9.567, 5.524, 0.0], [0.0, 0.0, 45.716]], "sites_fractional": [["Ga", 0.0024, 0.5004, 0.6159], ["Ga", 0.1674, 0.8317, 0.6138], ["Ga", 0.9952, 0.9915, 0.6156], ["Ga", 0.1669, 0.3321, 0.6074], ["Ga", 0.3324, 0.6687, 0.6125], ["Ga", 0.3363, 0.1633, 0.6159], ["Ga", 0.4983, 0.4952, 0.6144], ["Ga", 0.6635, 0.8265, 0.6146], ["Ga", 0.4993, 0.9966, 0.6125], ["Ga", 0.6674, 0.3311, 0.6153], ["Ga", 0.8349, 0.6624, 0.6129], ["Ga", 0.832, 0.1613, 0.6153], ["N", 0.1641, 0.6644, 0.5994], ["N", 0.3321, 0.9984, 0.5994], ["N", 0.1659, 0.1623, 0.6019], ["N", 0.3332, 0.5003, 0.5993], ["N", 0.5004, 0.8309, 0.599], ["N", 0.4994, 0.3293, 0.6003], ["N", 0.6662, 0.6611, 0.6001], ["N", 0.8322, 0.9952, 0.6005], ["N", 0.6675, 0.1646, 0.6002], ["N", 0.8356, 0.4954, 0.6001], ["N", 0.0015, 0.8322, 0.5994], ["N", 0.9991, 0.332, 0.6004], ["Ga", 0.1656, 0.6664, 0.5571], ["Ga", 0.333, 0.9997, 0.5571], ["Ga", 0.1667, 0.1638, 0.5572], ["Ga", 0.3351, 0.5017, 0.5563], ["Ga", 0.5008, 0.8336, 0.5568], ["Ga", 0.5003, 0.3326, 0.5577], ["Ga", 0.6669, 0.6663, 0.5574], ["Ga", 0.833, 0.9992, 0.5578], ["Ga", 0.6668, 0.1669, 0.5576], ["Ga", 0.8336, 0.4991, 0.5575], ["Ga", 0.0004, 0.8333, 0.5571], ["Ga", 0.9979, 0.3335, 0.5569], ["N", 0.0, 0.5, 0.5429], ["N", 0.1667, 0.8333, 0.5429], ["N", 0.0, 0.0, 0.5429], ["N", 0.1667, 0.3333, 0.5429], ["N", 0.3333, 0.6667, 0.5429], ["N", 0.3333, 0.1667, 0.5429], ["N", 0.5, 0.5, 0.5429], ["N", 0.6667, 0.8333, 0.5429], ["N", 0.5, 0.0, 0.5429], ["N", 0.6667, 0.3333, 0.5429], ["N", 0.8333, 0.6667, 0.5429], ["N", 0.8333, 0.1667, 0.5429], ["Ga", 0.0, 0.5, 0.5001], ["Ga", 0.1667, 0.8333, 0.5001], ["Ga", 0.0, 0.0, 0.5001], ["Ga", 0.1667, 0.3333, 0.5001], ["Ga", 0.3333, 0.6667, 0.5001], ["Ga", 0.3333, 0.1667, 0.5001], ["Ga", 0.5, 0.5, 0.5001], ["Ga", 0.6667, 0.8333, 0.5001], ["Ga", 0.5, 0.0, 0.5001], ["Ga", 0.6667, 0.3333, 0.5001], ["Ga", 0.8333, 0.6667, 0.5001], ["Ga", 0.8333, 0.1667, 0.5001], ["N", 0.1667, 0.6667, 0.4861], ["N", 0.3333, 1.0, 0.4861], ["N", 0.1667, 0.1667, 0.4861], ["N", 0.3333, 0.5, 0.4861], ["N", 0.5, 0.8333, 0.4861], ["N", 0.5, 0.3333, 0.4861], ["N", 0.6667, 0.6667, 0.4861], ["N", 0.8333, 1.0, 0.4861], ["N", 0.6667, 0.1667, 0.4861], ["N", 0.8333, 0.5, 0.4861], ["N", 0.0, 0.8333, 0.4861], ["N", 1.0, 0.3333, 0.4861], ["Ga", 0.1667, 0.6667, 0.4433], ["Ga", 0.3333, 1.0, 0.4433], ["Ga", 0.1667, 0.1667, 0.4433], ["Ga", 0.3333, 0.5, 0.4433], ["Ga", 0.5, 0.8333, 0.4433], ["Ga", 0.5, 0.3333, 0.4433], ["Ga", 0.6667, 0.6667, 0.4433], ["Ga", 0.8333, 1.0, 0.4433], ["Ga", 0.6667, 0.1667, 0.4433], ["Ga", 0.8333, 0.5, 0.4433], ["Ga", 0.0, 0.8333, 0.4433], ["Ga", 1.0, 0.3333, 0.4433], ["N", 0.0, 0.5, 0.4293], ["N", 0.1667, 0.8333, 0.4293], ["N", 0.0, 0.0, 0.4293], ["N", 0.1667, 0.3333, 0.4293], ["N", 0.3333, 0.6667, 0.4293], ["N", 0.3333, 0.1667, 0.4293], ["N", 0.5, 0.5, 0.4293], ["N", 0.6667, 0.8333, 0.4293], ["N", 0.5, 0.0, 0.4293], ["N", 0.6667, 0.3333, 0.4293], ["N", 0.8333, 0.6667, 0.4293], ["N", 0.8333, 0.1667, 0.4293], ["Ga", 0.0, 0.5, 0.3865], ["Ga", 0.1667, 0.8333, 0.3865], ["Ga", 0.0, 0.0, 0.3865], ["Ga", 0.1667, 0.3333, 0.3865], ["Ga", 0.3333, 0.6667, 0.3865], ["Ga", 0.3333, 0.1667, 0.3865], ["Ga", 0.5, 0.5, 0.3865], ["Ga", 0.6667, 0.8333, 0.3865], ["Ga", 0.5, 0.0, 0.3865], ["Ga", 0.6667, 0.3333, 0.3865], ["Ga", 0.8333, 0.6667, 0.3865], ["Ga", 0.8333, 0.1667, 0.3865], ["N", 0.1667, 0.6667, 0.3725], ["N", 0.3333, 1.0, 0.3725], ["N", 0.1667, 0.1667, 0.3725], ["N", 0.3333, 0.5, 0.3725], ["N", 0.5, 0.8333, 0.3725], ["N", 0.5, 0.3333, 0.3725], ["N", 0.6667, 0.6667, 0.3725], ["N", 0.8333, 1.0, 0.3725], ["N", 0.6667, 0.1667, 0.3725], ["N", 0.8333, 0.5, 0.3725], ["N", 0.0, 0.8333, 0.3725], ["N", 1.0, 0.3333, 0.3725], ["H", 0.3333, 1.0, 0.3502], ["H", 0.1667, 0.1667, 0.3502], ["H", 0.3333, 0.5, 0.3502], ["H", 0.5, 0.8333, 0.3502], ["H", 0.6667, 0.6667, 0.3502], ["H", 0.6667, 0.1667, 0.3502], ["H", 0.8333, 0.5, 0.3502], ["H", 0.0, 0.8333, 0.3502], ["H", 1.0, 0.3333, 0.3502], ["Ga", 0.998, 0.5024, 0.9999], ["Ga", 0.1631, 0.8377, 0.998], ["Ga", 0.0035, 0.0008, 0.999], ["Ga", 0.1643, 0.3326, 0.9997], ["Ga", 0.3337, 0.6707, 0.9995], ["Ga", 0.3387, 0.177, 0.9974], ["Ga", 0.5023, 0.5033, 0.0005], ["Ga", 0.667, 0.8374, 0.0], ["Ga", 0.4968, 0.0035, 0.0008], ["Ga", 0.6711, 0.3397, 0.0003], ["Ga", 0.8353, 0.67, 0.0015], ["Ga", 0.8267, 0.1608, 0.0018], ["N", 0.1665, 0.6702, 0.0129], ["N", 0.3315, 0.0062, 0.0127], ["N", 0.1697, 0.1696, 0.0131], ["N", 0.3322, 0.5009, 0.013], ["N", 0.5007, 0.8379, 0.0142], ["N", 0.504, 0.3389, 0.0141], ["N", 0.667, 0.6714, 0.0139], ["N", 0.8357, 0.999, 0.014], ["N", 0.6643, 0.1696, 0.0144], ["N", 0.8347, 0.5026, 0.0153], ["N", 0.0007, 0.8362, 0.0148], ["N", 0.9967, 0.3322, 0.0131], ["Ga", 0.1666, 0.6677, 0.056], ["Ga", 0.3324, 0.001, 0.0559], ["Ga", 0.1675, 0.1668, 0.056], ["Ga", 0.333, 0.5001, 0.0563], ["Ga", 0.5002, 0.834, 0.0567], ["Ga", 0.5003, 0.3336, 0.0566], ["Ga", 0.6669, 0.6675, 0.0567], ["Ga", 0.8341, 0.9992, 0.0567], ["Ga", 0.666, 0.1673, 0.057], ["Ga", 0.8335, 0.5001, 0.0572], ["Ga", 0.0007, 0.834, 0.0568], ["Ga", 0.9999, 0.3336, 0.0564], ["N", 0.0, 0.5, 0.0708], ["N", 0.1667, 0.8333, 0.0708], ["N", 0.0, 0.0, 0.0708], ["N", 0.1667, 0.3333, 0.0708], ["N", 0.3333, 0.6667, 0.0708], ["N", 0.3333, 0.1667, 0.0708], ["N", 0.5, 0.5, 0.0708], ["N", 0.6667, 0.8333, 0.0708], ["N", 0.5, 0.0, 0.0708], ["N", 0.6667, 0.3333, 0.0708], ["N", 0.8333, 0.6667, 0.0708], ["N", 0.8333, 0.1667, 0.0708], ["Ga", 0.0, 0.5, 0.1136], ["Ga", 0.1667, 0.8333, 0.1136], ["Ga", 0.0, 0.0, 0.1136], ["Ga", 0.1667, 0.3333, 0.1136], ["Ga", 0.3333, 0.6667, 0.1136], ["Ga", 0.3333, 0.1667, 0.1136], ["Ga", 0.5, 0.5, 0.1136], ["Ga", 0.6667, 0.8333, 0.1136], ["Ga", 0.5, 0.0, 0.1136], ["Ga", 0.6667, 0.3333, 0.1136], ["Ga", 0.8333, 0.6667, 0.1136], ["Ga", 0.8333, 0.1667, 0.1136], ["N", 0.1667, 0.6667, 0.1276], ["N", 0.3333, 1.0, 0.1276], ["N", 0.1667, 0.1667, 0.1276], ["N", 0.3333, 0.5, 0.1276], ["N", 0.5, 0.8333, 0.1276], ["N", 0.5, 0.3333, 0.1276], ["N", 0.6667, 0.6667, 0.1276], ["N", 0.8333, 1.0, 0.1276], ["N", 0.6667, 0.1667, 0.1276], ["N", 0.8333, 0.5, 0.1276], ["N", 0.0, 0.8333, 0.1276], ["N", 1.0, 0.3333, 0.1276], ["Ga", 0.1667, 0.6667, 0.1704], ["Ga", 0.3333, 1.0, 0.1704], ["Ga", 0.1667, 0.1667, 0.1704], ["Ga", 0.3333, 0.5, 0.1704], ["Ga", 0.5, 0.8333, 0.1704], ["Ga", 0.5, 0.3333, 0.1704], ["Ga", 0.6667, 0.6667, 0.1704], ["Ga", 0.8333, 1.0, 0.1704], ["Ga", 0.6667, 0.1667, 0.1704], ["Ga", 0.8333, 0.5, 0.1704], ["Ga", 0.0, 0.8333, 0.1704], ["Ga", 1.0, 0.3333, 0.1704], ["N", 0.0, 0.5, 0.1844], ["N", 0.1667, 0.8333, 0.1844], ["N", 0.0, 0.0, 0.1844], ["N", 0.1667, 0.3333, 0.1844], ["N", 0.3333, 0.6667, 0.1844], ["N", 0.3333, 0.1667, 0.1844], ["N", 0.5, 0.5, 0.1844], ["N", 0.6667, 0.8333, 0.1844], ["N", 0.5, 0.0, 0.1844], ["N", 0.6667, 0.3333, 0.1844], ["N", 0.8333, 0.6667, 0.1844], ["N", 0.8333, 0.1667, 0.1844], ["Ga", 0.0, 0.5, 0.2272], ["Ga", 0.1667, 0.8333, 0.2272], ["Ga", 0.0, 0.0, 0.2272], ["Ga", 0.1667, 0.3333, 0.2272], ["Ga", 0.3333, 0.6667, 0.2272], ["Ga", 0.3333, 0.1667, 0.2272], ["Ga", 0.5, 0.5, 0.2272], ["Ga", 0.6667, 0.8333, 0.2272], ["Ga", 0.5, 0.0, 0.2272], ["Ga", 0.6667, 0.3333, 0.2272], ["Ga", 0.8333, 0.6667, 0.2272], ["Ga", 0.8333, 0.1667, 0.2272], ["N", 0.1667, 0.6667, 0.2412], ["N", 0.3333, 1.0, 0.2412], ["N", 0.1667, 0.1667, 0.2412], ["N", 0.3333, 0.5, 0.2412], ["N", 0.5, 0.8333, 0.2412], ["N", 0.5, 0.3333, 0.2412], ["N", 0.6667, 0.6667, 0.2412], ["N", 0.8333, 1.0, 0.2412], ["N", 0.6667, 0.1667, 0.2412], ["N", 0.8333, 0.5, 0.2412], ["N", 0.0, 0.8333, 0.2412], ["N", 1.0, 0.3333, 0.2412], ["H", 0.3333, 1.0, 0.2636], ["H", 0.1667, 0.1667, 0.2636], ["H", 0.3333, 0.5, 0.2636], ["H", 0.5, 0.8333, 0.2636], ["H", 0.6667, 0.6667, 0.2636], ["H", 0.6667, 0.1667, 0.2636], ["H", 0.8333, 0.5, 0.2636], ["H", 0.0, 0.8333, 0.2636], ["H", 1.0, 0.3333, 0.2636], ["Y", 0.252, 0.772, 0.9239], ["Nb", 0.6092, 0.7286, 0.8157], ["O", 0.6761, 0.3412, 0.6551], ["O", 0.4612, 0.7582, 0.827], ["O", 0.3778, 0.2377, 0.9583], ["O", 0.4866, 0.1769, 0.7965], ["O", 0.4658, 0.9658, 0.7607], ["O", 0.3187, 0.6705, 0.6525], ["O", 0.8471, 0.657, 0.9624], ["O", 0.8633, 0.2325, 0.8547], ["O", 0.1757, 0.815, 0.7963], ["Nb", 0.0669, 0.9227, 0.9265], ["O", 0.6483, 0.4158, 0.7622], ["Y", 0.6054, 0.3971, 0.8107], ["O", 0.6821, 0.3578, 0.9596], ["O", 0.0076, 0.7048, 0.9141], ["Nb", 0.0049, 0.6449, 0.809], ["O", 0.4076, 0.6843, 0.7599], ["O", 0.9673, 0.0626, 0.7176], ["O", 0.9789, 0.3846, 0.7261], ["O", 0.521, 0.5272, 0.9594], ["O", 0.3122, 0.8379, 0.703], ["Y", 0.2072, 0.4918, 0.754], ["O", 0.3327, 0.5213, 0.9168], ["O", 0.1719, 0.8282, 0.6546], ["O", 0.4542, 0.0432, 0.8587], ["O", 0.9102, 0.6782, 0.8391], ["Nb", 0.1804, 0.6551, 0.6814], ["O", 0.5072, 0.1379, 0.7015], ["O", 0.4823, 0.8345, 0.9138], ["Nb", 0.3632, 0.004, 0.6793], ["O", 0.3505, 0.683, 0.9596], ["O", 0.6737, 0.8832, 0.7814], ["O", 0.1615, 0.1249, 0.9107], ["O", 0.8922, 0.4217, 0.9055], ["O", 0.9769, 0.9581, 0.6558], ["O", 0.8426, 0.1634, 0.6548], ["O", 0.2163, 0.6473, 0.8857], ["O", 0.9164, 0.8724, 0.9025], ["Y", 0.4799, 0.6485, 0.6825], ["Nb", 0.2236, 0.3113, 0.9225], ["O", 0.8685, 0.6703, 0.6522], ["O", 0.7638, 0.2545, 0.7586], ["Y", 0.1278, 0.8053, 0.7477], ["O", 0.0245, 0.5022, 0.6571], ["Nb", 0.6675, 0.1681, 0.8625], ["O", 0.1591, 0.0207, 0.7605], ["O", 0.6452, 0.8098, 0.6541], ["O", 0.076, 0.16, 0.8309], ["O", 0.8374, 0.4664, 0.7979], ["Nb", 0.9809, 0.8061, 0.679], ["Y", 0.0431, 0.4514, 0.8684], ["O", 0.6685, 0.3258, 0.8523], ["Y", 0.3472, 0.1401, 0.8797], ["Nb", 0.5467, 0.8557, 0.7515], ["O", 0.6985, 0.5084, 0.9124], ["Nb", 0.2432, 0.3199, 0.8268], ["O", 0.0647, 0.572, 0.7648], ["O", 0.0805, 0.3126, 0.9021], ["O", 0.5432, 0.5332, 0.7099], ["O", 0.9211, 0.1528, 0.7769], ["Y", 0.5335, 0.1948, 0.7506], ["O", 0.0867, 0.5605, 0.8272], ["O", 0.3803, 0.2788, 0.8386], ["Nb", 0.5385, 0.3377, 0.9317], ["O", 0.6173, 0.6093, 0.7877], ["Y", 0.925, 0.2888, 0.934], ["O", 0.7154, 0.1096, 0.9055], ["O", 0.7708, 0.1248, 0.7116], ["O", 0.4659, 0.4773, 0.6534], ["O", 0.3626, 0.2368, 0.7236], ["O", 0.2414, 0.4437, 0.8545], ["O", 0.4025, 0.3443, 0.9045], ["O", 0.7849, 0.1184, 0.9622], ["Nb", 0.1711, 0.1227, 0.7291], ["O", 0.2716, 0.406, 0.7913], ["O", 0.4726, 0.9815, 0.6521], ["O", 0.7714, 0.8562, 0.837], ["O", 0.9129, 0.6765, 0.7609], ["O", 0.5348, 0.2035, 0.9083], ["Y", 0.7045, 0.6216, 0.7422], ["O", 0.4967, 0.0106, 0.9596], ["Y", 0.5195, 0.3563, 0.6846], ["Y", 0.7981, 0.9749, 0.6834], ["O", 0.1567, 0.8463, 0.9584], ["O", 0.5741, 0.5944, 0.8456], ["O", 0.0408, 0.6844, 0.7017], ["O", 0.1389, 0.3135, 0.9589], ["O", 0.7704, 0.4454, 0.7157], ["Y", 0.7781, 0.7048, 0.8732], ["O", 0.8497, 0.7865, 0.7054], ["O", 0.3464, 0.151, 0.6563], ["O", 0.6428, 0.8379, 0.9585], ["O", 0.9759, 0.4842, 0.9595], ["O", 0.232, 0.9452, 0.9051], ["Y", 0.4217, 0.9682, 0.8127], ["O", 0.5964, 0.6926, 0.9021], ["O", 0.1406, 0.282, 0.7376], ["O", 0.0152, 0.9918, 0.9594], ["O", 0.6104, 0.8302, 0.7151], ["Nb", 0.9239, 0.1949, 0.7385], ["Y", 0.4016, 0.6483, 0.8712], ["Nb", 0.8697, 0.5508, 0.9329], ["O", 0.2515, 0.5725, 0.7056], ["Nb", 0.8565, 0.4488, 0.7539], ["O", 0.1606, 0.9714, 0.7022], ["Y", 0.8538, 0.0779, 0.8207], ["Nb", 0.4966, 0.6572, 0.9366], ["O", 0.6469, 0.0613, 0.8278], ["Y", 0.8282, 0.3248, 0.6834], ["Nb", 0.6203, 0.9874, 0.9368]]}, "definitions": "The barrier for holes is the channel's valence edge less the insulator's, and that for electrons is the insulator's conduction edge less the channel's. By our own rule, the glass's valence edge passes over one filled level for every 20 anions, which in oxides usually puts it 0.2 to 0.7 eV under the highest, and with nitrogen can put it further. Its conduction edge passes over up to as many empty levels that are spread over fewer than ten atoms.", "run_times": ["r²SCAN and HSE06 on the channel's crystal (4 atoms): 11 s on 16 vCPUs (Intel Xeon).", "melt, quench and vibrations of the glass with PET-MAD, 6 runs (96 atoms): 883 to 2,058 s each on 4 vCPUs (AMD EPYC, Intel Xeon).", "r²SCAN relaxation of the glass in the DFT code, 6 runs (96 atoms): 120 to 1,867 s each on 16 vCPUs (AMD EPYC, Intel Xeon).", "levels of the glass in the DFT code, once with HSE06 and twice with dielectric-dependent PBE0, 6 runs (96 atoms): 196 to 707 s each on 16 vCPUs (AMD EPYC, Intel Xeon).", "melt and quench of the insulator on the channel with PET-MAD, 10 runs (279 atoms): 805 to 2,415 s each on 16 vCPUs (AMD EPYC, Intel Xeon).", "r²SCAN relaxation of the stack in the DFT code, 10 runs (369 atoms): 397 to 847 s each on 16 vCPUs (AMD EPYC, Intel Xeon)."]}